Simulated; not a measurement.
{"formula": "TiAgAu", "space_group": "P4/nmm", "property": "electric field gradients and quadrupole couplings", "method": {"name": "r²SCAN", "program": "dft", "known_error": "These runs use's own PAW data, which differ from the ground state's."}, "notes": ["The gradients are for atoms at rest. Vzz is the tensor's principal value of largest size. A coupling is the size of eQVzz/h, for the isotope's tabulated quadrupole moment Q (Stone, IAEA, INDC(NDS)-0833, 2021).", "Spin–orbit coupling is left out, which can move the gradients at and beside Au. In our tests it moved some heavy elements' by next to nothing, and Bi's in Bi₂Se₃ by over half."], "caution": "Some of these results are doubtful; see the notes after them.", "structure": {"origin_choice": 2, "cell": {"a": 3.304, "c": 9.347}, "sites": [["Ti", "2c", 0.25, 0.25, 0.0873], ["Ag", "2c", 0.25, 0.25, 0.4171], ["Au", "2c", 0.25, 0.25, 0.761]], "relaxed_in": "r²SCAN", "starting_structure": "a calculated one from the Alexandria database"}, "values": {"sites": {"Ti": {"Vzz_1e21_V_per_m2": 2.14, "asymmetry": 0.0, "isotope": "49Ti", "quadrupole_coupling_size_MHz": 12.8, "highest_NQR_line_MHz": 2.73}, "Ag": {"Vzz_1e21_V_per_m2": 1.31, "asymmetry": 0.0}, "Au": {"Vzz_1e21_V_per_m2": -20.0, "asymmetry": 0.0, "Vzz_axis": "along c (towards a neighbouring Ti)", "isotope": "197Au", "quadrupole_coupling_size_MHz": 264, "highest_NQR_line_MHz": 132}}}, "ground_state": {"method": "r²SCAN", "program": "dft", "energy_above_hull_meV_per_atom": 50, "magnetic_order": "none"}, "notes_on_the_results": {"notes": ["By Löwdin's projections in the DFT code, Au's d orbitals hold 9.62 electrons, and dxy + dx²−y² − (dxz + dyz)/2 − dz² is +0.01, with z along the axis of Vzz. These counts move charge from anions to cations, so they compare only between sites with like neighbours, and to about 0.03 electron. A positive imbalance makes Vzz more positive, but uneven p orbitals, which aren't counted, often outweigh it.", "The gradient at Au is less sure than the known error says. Those of linear gold(I) were 11 to 38% too small, and those of square-planar gold(III) up to 1.9 mm/s off, most of all where the measured one is near zero.", "At Ti and Ag, a coarser mesh of k-points may change the gradient by up to a quarter, or by 0.04 × 10²¹ V/m² where it is small."]}, "run_times": {"this_property": ["r²SCAN single point with electric field gradients (6 atoms, 3,888 k-points): 31 s on 4 vCPUs (Intel Xeon).", "r²SCAN single point with electric field gradients on a coarser k-mesh as a check (6 atoms, 1,800 k-points): 62 s on 4 vCPUs (Intel Xeon).", "r²SCAN single point (6 atoms, 864 k-points): 15 s on 4 vCPUs (AMD EPYC).", "Together these used 7.2 vCPU-minutes."]}}